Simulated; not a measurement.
{"formula": "Ni3P", "space_group": "Cmcm", "property": "phonon-limited electrical resistivity", "method": {"name": "Harmonic phonons and their coupling to the electrons by linear response in r²SCAN, without spin–orbit coupling, and then the Boltzmann equation, whose result our own script scales to the converged plasma energy", "program": "dft", "known_error": "In our tests it gave 0.35 to 1.6 times the measured resistivities of 37 compounds, and typically 0.85 times."}, "notes": ["The mesh of phonons stands for a supercell 12 Å wide. The electrons' smearing of 0.4 eV, with which the phonons were calculated, can hide a weak charge-density wave. For the sums over the Fermi surface, the phonons and their coupling were interpolated onto a much denser mesh.", "The resistivity that is given without an axis is the inverse of the conductivity's mean over directions, the mean free path is a mean too, and the plasma energy a root mean square.", "In our tests on 20 superconductors, λ in r²SCAN was typically 1.5 times the value inferred from experiment."], "caution": "Some of these results are doubtful; see the notes after them.", "structure": {"cell": {"a": 3.353, "b": 7.785, "c": 6.58}, "sites": [["Ni", "4c", 0, 0.0567, 0.25], ["Ni", "8f", 0, 0.3563, 0.0588], ["P", "4c", 0, 0.7593, 0.25]], "relaxed_in": "r²SCAN", "starting_structure": "a calculated one from the Alexandria database"}, "values": {"resistivity_300K_microohm_cm": 11, "resistivity_by_axis_300K_microohm_cm": {"a": 13, "b": 7.5, "c": 18}, "resistivity_rise_300K_percent_per_K": 0.38, "resistivity_77K_microohm_cm": 1.5, "resistivity_of_8nm_wire_along_best_of_three_axes_300K_microohm_cm": 15, "current_weighted_mean_free_path_300K_nm": 12, "drude_lifetime_300K_fs": 26, "electronic_thermal_conductivity_by_wiedemann_franz_300K_W_per_m_K": 65, "plasma_energy_eV": 4.1, "plasma_energy_by_axis_eV": {"a": 3.8, "b": 5.1, "c": 3.2}, "root_mean_square_fermi_speed_1e6_m_per_s": 0.42, "states_of_both_spins_at_fermi_level_per_eV_per_atom": 0.39, "electron_phonon_coupling_lambda": 0.17, "transport_electron_phonon_coupling": 0.18, "phonon_energy_below_which_half_of_the_transport_coupling_lies_meV": 19, "phonon_energy_below_which_half_of_the_resistivity_at_77K_lies_meV": 16}, "measured": ["Measured on Ni3P (I-4): resistivity 48.5 μΩ cm (293 K)."], "ground_state": {"method": "r²SCAN", "program": "dft", "energy_above_hull_meV_per_atom": 7, "magnetic_order": "none"}, "notes_on_the_results": {"notes": ["In μΩ cm, the resistivity is 1207 times the transport coupling, λ_tr, over the square of the plasma energy in eV, times 0.93 for how fully 300 K excites the phonons, and times 0.95 for the rest: the current favours the states that scatter least, and the bands change within kT of the Fermi level. The rise with temperature and the value at 77 K are by Ziman's formula, which at 77 K lay 10 to 80% above the full Boltzmann equation in our tests.", "The wire is a square one along b, the best of three directions at right angles, whose walls scatter every electron diffusely. Wires in other directions may differ: in our two tests on cubic metals, they gave up to 7% more in NiAl, and about twice as much in ReO₃.", "The mean free path isn't scaled to the converged plasma energy, and its convergence with the mesh for the Fermi surface wasn't checked. With an eighth of the points on the mesh for the Fermi surface, the resistivity comes out within 1%, and the wire's differs by 1%. The full mesh's density of states is within 3% of the converged one. The phonons' own mesh wasn't refined. At q = (0, 0, 0.5), q = (0, 1, 0.5) and q = (0.5, 0.5, 0) in the reciprocal axes of the cell that is given, where a distortion would double the primitive cell, the phonons are merely interpolated, so an instability there could be missed.", "The remaining notes are on the crystal's structure and ground state.", "The crystal lies 7 meV per atom above another structure of this formula, a measured one (COD 9011823) in space group I-4."]}, "run_times": {"this_property": ["r²SCAN single point, 2 runs (8 atoms): 6 s (120 k-points) and 17 s (1,024 k-points) on 4 vCPUs (AMD EPYC).", "r²SCAN relaxation (8 atoms, 480 k-points, 3 steps): 9 s on 16 vCPUs (AMD EPYC).", "r²SCAN DFPT electron–phonon coupling with its ground state, Boltzmann resistivity and Eliashberg equations (8 atoms, 648 k-points, 24-point q-mesh, 12,288-point fine k- and q-mesh): 5.9 h on 60 vCPUs (Intel Xeon).", "Together these used 356 vCPU-hours."]}}